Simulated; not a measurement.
{"formula": "Ti4CrIn3", "space_group": "P4/mmm", "property": "electric field gradients and quadrupole couplings", "method": {"name": "r²SCAN", "program": "dft", "known_error": "In our tests on 74 crystals, none a known magnet or with a U, 83 quadrupole couplings lay typically 10% from the measured ones, but small ones can be far off, and in four salts with nearly degenerate d orbitals Fe's Mössbauer splittings were mostly 1.6 to 3 times too large."}, "notes": ["The gradients are for atoms at rest. Vzz is the tensor's principal value of largest size. A coupling is the size of eQVzz/h, for the isotope's tabulated quadrupole moment Q (Stone, IAEA, INDC(NDS)-0833, 2021). A site's number counts its element's sites in the structure's order.", "Spin–orbit coupling is left out, which can move the gradients at and beside In. In our tests it moved some heavy elements' by next to nothing, and Bi's in Bi₂Se₃ by over half.", "The gradients are those of the magnetic state, whose order, uneven filling of the orbitals or slight distortion can give a site a gradient or an asymmetry that the structure's symmetry forbids. Where it makes a site's atoms differ, the largest is given. An NQR line leaves out the hyperfine field of that order, which would split it.", "The remaining notes are on the crystal's structure and ground state.", "r²SCAN puts the magnetic metals Cr, Fe and Co too low in energy beside many of their compounds, so one that has been made can seem unstable, most of all where that element is among its competing phases.", "r²SCAN can give a metal moments that are too large, or that the real one lacks, and can choose the wrong order."], "caution": "Some of these results are doubtful; see the notes after them.", "values": {"sites": {"Ti1": {"Vzz_1e21_V_per_m2": 1.79, "asymmetry": 0.0, "isotope": "49Ti", "quadrupole_coupling_size_MHz": 10.7, "highest_NQR_line_MHz": 2.3}, "Ti2": {"Vzz_1e21_V_per_m2": 3.43, "asymmetry": 0.0, "isotope": "49Ti", "quadrupole_coupling_size_MHz": 20.5, "highest_NQR_line_MHz": 4.38}, "Cr": {"Vzz_1e21_V_per_m2": 6.11, "asymmetry": 0.0, "isotope": "53Cr", "quadrupole_coupling_size_MHz": 22.2, "highest_NQR_line_MHz": 11.1}, "In1": {"Vzz_1e21_V_per_m2": -10.2, "asymmetry": 0.0, "Vzz_axis": "along c", "isotope": "115In", "quadrupole_coupling_size_MHz": 190, "highest_NQR_line_MHz": 31.7}, "In2": {"Vzz_1e21_V_per_m2": -6.58, "asymmetry": 0.0, "Vzz_axis": "along c", "isotope": "115In", "quadrupole_coupling_size_MHz": 123, "highest_NQR_line_MHz": 20.5}}}, "structure": {"cell": {"a": 3.11, "c": 14.703}, "sites": [["Ti", "2g", 0, 0, 0.0927], ["Ti", "2g", 0, 0, 0.3623], ["Cr", "1c", 0.5, 0.5, 0], ["In", "1d", 0.5, 0.5, 0.5], ["In", "2h", 0.5, 0.5, 0.2291]], "relaxed_in": "r²SCAN", "starting_structure": "a calculated one from the Alexandria database"}, "ground_state": {"method": "r²SCAN", "program": "dft", "energy_above_hull_meV_per_atom": 41, "magnetic_order": "ferrimagnetic", "kind_of_order_is_decided_in_this_method": false}, "notes_on_the_results": {"notes": ["By Löwdin's projections, In1's p orbital along the axis of Vzz holds 0.97 electrons, and the two across it 0.78 each on average; In2's p orbital along the axis of Vzz holds 0.96 electrons, and the two across it 0.80 each on average. These counts move charge from anions to cations, so they compare only between sites with like neighbours, and to about 0.03 electron. In our tests an imbalance of under 0.2 electron followed the gradient poorly.", "At Ti1, Ti2 and Cr, a coarser mesh of k-points may change the gradient by up to a quarter, or by 0.04 × 10²¹ V/m² where it is small.", "The remaining notes are on the crystal's structure and ground state.", "The magnetic order is undecided, since the lowest states are too close to rank with confidence."]}, "run_times": {"this_property": ["r²SCAN single point with electric field gradients, 2 runs (8 atoms, spin-polarised): 43 s (1,200 k-points) and 81 s (2,704 k-points) on 16 vCPUs (AMD EPYC).", "r²SCAN single point (8 atoms, 676 k-points, spin-polarised): 2.0 min on 4 vCPUs (AMD EPYC).", "Together these used 41 vCPU-minutes."]}}